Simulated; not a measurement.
{"formula": "Sr8As5P", "space_group": "I-4", "property": "Bader charges", "method": {"name": "r²SCAN+rVV10, with Bader's analysis of the density", "program": "our DFT code", "known_error": "In our tests on over 100 crystals, our DFT code's and VASP's mean charges of an element differed by 0.01 e in the median, and by about 0.3 e at most, in perchlorates, where our DFT code's match a calculation with all the electrons."}, "notes": ["A Bader charge is not an oxidation state: in a salt it's usually smaller, and in an alloy it also counts how the atoms share the space.", "Our own script averages the atoms' charges, and gives any maximum of the density on a bond between two like atoms of a non-metal or metalloid to those atoms.", "Electrons between the atoms, as in an electride, count as an atom's unless the density has a maximum there."], "structure": {"cell": {"a": 9.372, "c": 9.395}, "sites": [["Sr", "8g", 0.069, 0.1838, 0.3043], ["Sr", "8g", 0.0705, 0.3218, 0.9471], ["As", "2a", 0, 0, 0], ["As", "8g", 0.1245, 0.2505, 0.6257], ["P", "2c", 0, 0.5, 0.25]], "relaxed_in": "r²SCAN+rVV10", "starting_structure": "a calculated one from the Alexandria database"}, "values": {"mean_charges_e": {"Sr": 1.38, "As": -1.83, "P": -1.91}, "mean_basin_volumes_Å3": {"Sr": 20.3, "As": 42.1, "P": 40.1}}, "ground_state": {"method": "r²SCAN+rVV10", "program": "our DFT code", "energy_above_hull_meV_per_atom": 49, "magnetic_order": "none"}, "notes_on_the_results": {"notes": ["The remaining notes are on the crystal's structure and ground state.", "The ground state's Fermi level lies about 0.5 eV below a gap of about 1.9 eV, with 2 holes between them for every 14 atoms."]}, "run_times": {"this_property": ["Our DFT code, r²SCAN+rVV10 single point with Bader charges (14 atoms, 6×6×6 k-mesh): 15 s on 16 vCPUs (AMD EPYC)."]}}